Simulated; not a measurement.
{"material": "amorphous In₅₁Ge₂₂Si₁₄Zn₁₃ oxide", "nominal_atomic_percent": {"Ge": 8.41, "In": 19.5, "O": 61.76, "Si": 5.35, "Zn": 4.97}, "how_its_cells_were_made": "The learned potential PET-MAD-S 1.6 cooled 6 melts of about 102 atoms (starting temperature 3100 to 3700 K) at 68 to 82 K/ps, with its pressure corrected to DFT's, to 45% of their starting temperature, and then to 300 K in a few ps. VASP, in r²SCAN+rVV10 without spin, then relaxed each glass's atoms and volume at 0 K. Springs kept the hot anions from pairing. So fast a quench leaves more disorder than a real glass has, and the composition may really crystallise or unmix.", "cell": "Number 3 of 6. One cell's values scatter about the glass's.", "atoms_in_the_cell": {"Ge": 9, "In": 20, "O": 63, "Si": 5, "Zn": 5}, "structure": {"method": "A learned potential's quench, last relaxed in r²SCAN+rVV10 by our DFT code.", "cubic_cell_side_angstrom": 10.995, "positions_angstrom": {"Ge": [[1.58, 6.18, 3.18], [1.51, 0.18, 8.89], [9.02, 7.71, 6.26], [0.51, 4.37, 5.05], [2.82, 2.68, 10.04], [8.11, 9.62, 3.85], [6.45, 1.1, 6.8], [5.45, 4.18, 3.14], [5.24, 9.47, 5.56]], "In": [[6.97, 10.05, 1.09], [9.85, 9.42, 10.12], [3.21, 6.9, 5.78], [5.2, 1.75, 0.75], [8.19, 2.06, 2.17], [4.19, 8.72, 0.12], [2.3, 9.23, 3.3], [2.83, 1.99, 3.69], [5.46, 4.19, 6.27], [10.47, 2.24, 10.66], [8.68, 4.04, 8.4], [1.18, 7.58, 0.47], [5.55, 7.18, 3.27], [4.54, 10.9, 8.99], [9.65, 6.88, 2.86], [7.13, 9.09, 8.47], [7.01, 6.78, 0.08], [9.31, 0.83, 7.96], [3.81, 5.4, 0.33], [4.31, 6.93, 8.5]], "O": [[8.15, 5.8, 1.59], [2.36, 4.28, 9.36], [6.46, 10.73, 5.7], [2.11, 5.86, 1.56], [10.59, 1.03, 6.27], [1.52, 10.4, 7.35], [10.43, 6.39, 0.74], [4.22, 3.53, 4.2], [5.45, 5.94, 10.04], [6.23, 3.03, 2.13], [9.6, 3.69, 0.88], [4.37, 1.84, 9.72], [1.42, 3.99, 6.8], [5.17, 8.72, 9.15], [8.93, 6.63, 4.88], [10.69, 9.48, 1.01], [1.53, 9.47, 5.21], [7.41, 4.56, 6.91], [7.38, 10.96, 2.99], [3.03, 7.12, 10.33], [1.04, 2.84, 4.38], [6.26, 5.22, 4.38], [9.96, 1.0, 1.4], [10.69, 7.86, 6.86], [5.16, 2.22, 6.72], [7.8, 7.44, 7.45], [10.79, 3.6, 8.93], [9.92, 10.41, 3.54], [0.7, 7.72, 2.97], [4.09, 5.47, 7.05], [4.04, 10.29, 6.98], [5.05, 5.53, 2.07], [2.31, 7.63, 7.53], [3.72, 1.05, 2.12], [7.85, 8.73, 10.55], [3.82, 9.97, 4.63], [6.51, 0.17, 8.33], [2.65, 10.44, 9.99], [1.22, 0.03, 2.56], [2.06, 1.8, 8.46], [7.22, 1.11, 0.59], [8.03, 1.79, 6.61], [3.37, 7.3, 3.7], [9.04, 9.83, 8.27], [5.12, 10.57, 0.14], [2.54, 9.05, 1.27], [2.56, 0.99, 5.5], [4.99, 7.9, 6.33], [1.88, 5.58, 4.85], [6.4, 8.73, 4.29], [9.99, 4.14, 5.92], [8.73, 2.2, 9.38], [8.53, 5.43, 10.06], [3.71, 3.41, 0.49], [1.55, 1.9, 0.03], [8.34, 8.45, 2.55], [8.48, 3.06, 3.9], [5.81, 8.1, 1.35], [0.48, 8.26, 9.47], [10.86, 0.31, 9.52], [8.89, 9.33, 5.47], [10.99, 5.23, 3.43], [0.53, 5.94, 8.39]], "Si": [[10.67, 10.72, 2.12], [9.29, 5.22, 0.51], [2.66, 10.45, 6.04], [0.77, 7.49, 8.04], [1.06, 4.42, 8.33]], "Zn": [[9.47, 2.2, 5.22], [8.25, 4.73, 5.08], [10.76, 10.26, 5.4], [2.39, 0.25, 0.93], [1.33, 2.04, 6.52]]}}, "density": {"method": "The volume that VASP's r²SCAN+rVV10 gave after the learned potential's quench.", "known_error": "It was 4% from the measured density (root mean square) in 45 oxide glasses and dense films.", "g_per_cm3": 5.53}, "thermal_conductivity": {"method": "Calculated by the harmonic theory of Allen and Feldman, in r²SCAN+rVV10 without spin, by our plane-wave PAW DFT code. That relaxed the cell's atoms again at its volume, to 0.003 eV/Å, and found its force constants by perturbation theory, at 500 eV and Γ. They were interpolated to 4×4×4 wavevectors, with the long-ranged forces of the Born charges. A mode's diffusivity sums its couplings to the others by the heat flux, and we gave that sum's delta function a Gaussian's standard deviation of 1.1 meV, which is four spacings of the lower half of the modes. The modes have Bose–Einstein statistics, and the structure is frozen at every temperature. Anharmonicity, the long free paths of sound waves, any electrons' heat and a film's interfaces are left out.", "known_error": "It usually reads low, and it failed its check on films. For about 55 bulk oxide glasses at room temperature, it gave a median 0.8 of the measured value, and 0.65 to 1.1 for eight in ten. About a quarter of those were measured as diffusivities, which we multiplied by our own heat capacities. For 19 oxide and nitride films the median was 0.8 too, but that range was 0.5 to 1.6, and it predicted the changes between one laboratory's films no better than assuming none. In–Zn and In–Ga–Zn oxides read 0.45 to 0.75, and no oxide of Hf or Zr could be checked. Other temperatures are nearly unchecked, and the cold values can be much lower still, as Si₃N₄'s was at 100 K.", "at_300_k_w_per_m_k": 0.648, "along_x_y_and_z_at_300_k_w_per_m_k": [0.637, 0.65, 0.657], "by_temperature_w_per_m_k": {"100 K": 0.386, "150 K": 0.494, "200 K": 0.565, "250 K": 0.614, "300 K": 0.648, "400 K": 0.69, "500 K": 0.713, "600 K": 0.727}}, "dielectric_response": {"method": "Perturbation theory in r²SCAN+rVV10 by our DFT code, on a shifted 2×2×2 mesh, with the ions' part from the harmonic modes at Γ. One soft mode can dominate that part in a cell.", "known_error": "These weren't themselves checked against measurements. In 356 oxide cells both constants were a median 2% above those of a method in VASP, whose static constant erred by about 25% against measured oxides. That one was 1.6 to 1.8 times too high for five of nine films with much La or Zr, and only 0.4 to 0.6 of the four highest measured constants, those of Nb₂O₅, SrTa₂O₆, LaLuO₃ and a bismuth borate.", "electronic_dielectric_constant": 3.71, "static_dielectric_constant": 11.9, "mean_born_charges_e": {"Ge": 3.43, "In": 3.21, "O": -1.95, "Si": 3.41, "Zn": 2.18}}, "run_times": ["r²SCAN+rVV10 relaxation, perturbation theory with a field and Allen–Feldman sums in our DFT code (102 atoms): 664 s on 16 vCPUs (AMD EPYC)."]}